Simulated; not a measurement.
{"formula": "Tl2MnSnF6", "space_group": "R-3", "property": "magnetic ground state among collinear orders", "method": {"name": "r²SCAN+U (U = 1.7 eV on Mn)", "program": "dft", "known_error": "On oxides and halides with a U in our tests, it told rightly whether a magnet has a net moment or is an antiferromagnet in 158 of 184, missed measured ordered moments by 0.3 μB on average, and gave an order to 10 of 11 that really have none. Its competing phases and elements may have used any of our builds. Put on one zero, their energies agreed within 0.13 meV per atom in nine of ten, but about one magnetic run in fifty ended in another state."}, "notes": ["The moments are spins alone, and a site's is that within a sphere whose radius is about 0.4 of its atom's shortest bond.", "The values with spin–orbit coupling rest on a further run, with no atom moved and the spins started along c. All the others leave it out.", "In our tests on five chlorides and bromides, the gap in r²SCAN with a U was up to 1.5 eV too narrow. We have tested no fluoride, whose gap may be several eV too narrow.", "With spin–orbit coupling a gap in r²SCAN+U is usually too narrow, so it needn't be nearer the real one than the gap without."], "caution": "Some of these results are doubtful; see the notes after them.", "structure": {"cell": {"a": 6.375, "c": 14.838}, "sites": [["Tl", "6c", 0, 0, 0.2428], ["Mn", "3a", 0, 0, 0], ["Sn", "3b", 0, 0, 0.5], ["F", "18f", 0.0313, 0.4606, 0.7515]], "relaxed_in": "r²SCAN+U (U = 1.7 eV on Mn)", "starting_structure": "a calculated one from the Alexandria database"}, "values": {"magnetic_order": "antiferromagnetic", "kind_of_order_is_decided_in_this_method": true, "net_moment_μB_per_formula_unit": 0.0, "site_moments_μB": {"Mn": [4.25, -4.25]}, "with_spin_orbit": {"sizes_of_spin_moments_μB": {"Mn": 4.25}}, "without_it_on_the_same_k_points": {"sizes_of_spin_moments_μB": {"Mn": 4.25}}, "list_of_orders": [{"order": "the ground state's order (spins opposed in 1/3 of the Mn–Mn pairs at 6.17 Å)", "energy_meV_per_magnetic_atom": -1.8}, {"order": "spins opposed in all of the Mn–Mn pairs at 6.17 Å", "energy_meV_per_magnetic_atom": -1.7}, {"order": "spins opposed in 2/3 of the Mn–Mn pairs at 6.17 Å", "energy_meV_per_magnetic_atom": -0.4}, {"order": "parallel spins", "energy_meV_per_magnetic_atom": 0}]}, "ground_state": {"method": "r²SCAN+U", "program": "dft", "energy_above_hull_meV_per_atom": 80}, "notes_on_the_results": {"notes": ["By their coarse meshes of k-points, the list's energies can be several meV off.", "Spins are opposed in 1/3 of the Mn–Mn pairs at 6.17 Å and in 2/3 at 6.38 Å. The spins form alternating (101) layers, 5.2 Å apart. With its spins parallel, the net moment is 5.00 μB per formula unit, which counts the spin outside the spheres too.", "This is the lowest state found from four collinear starts. The list's distances and energies, per Mn, are from rougher runs with fewer k-points, on the structure relaxed from parallel spins. With the full k-points, and relaxed only where that promised a gain, this state lies 1.8 meV per Mn below parallel spins. Relaxing this order promised next to no gain, so its structure is the one to which the parallel start relaxed."]}}